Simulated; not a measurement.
{"property": "capture of carriers at a defect's level", "host": "α-quartz SiO₂", "formula": "SiO2", "space_group": "P3_221", "defect": "Mg on a site of Si next to P on a site of Si", "symbol": "Mg_Si–P_Si", "level": "(0/-1)", "series": ["Capture at the levels of Mg_Si–P_Si in α-quartz SiO₂", "Capture at the (0/-1) level of Mg_Si in α-quartz SiO₂, alone and with a neighbouring defect", "Capture at the (0/-1) level of P_Si in α-quartz SiO₂, alone and with a neighbouring defect"], "method": "Every value is calculated by DFT, and not measured, in our plane-wave PAW DFT code. Each is under its method's name: the screened hybrid HSE06; DD-r²SCAN, which is r²SCAN with a share of 1/ε∞ = 0.417 of unscreened exact exchange; the middle-range hybrid HISS; or plain r²SCAN, whose gap is too narrow. The cell has 144 sites, on r²SCAN's lattice, with one mean-value k-point and smooth cutoffs centred on 510 eV (HSE06 and HISS) and 540 eV (DD-r²SCAN and r²SCAN). Each charge's start came from a search of many sites, shapes and spins in r²SCAN and HSE06, on an earlier build. HSE06 relaxed those starts. To find two states that a downhill path joins, one charge's structure is then given the other charge and relaxed. Each method relaxed both states at those spins, and followed each along the line through the minima, with closed shells kept unpolarised. Lower electronic states were searched for at both minima's structures, and not at the other points. The points take a looser SCF tolerance than the default, which moved a test's energy by under 0.2 meV. Where the carrier leaves its orbital on the defect, the difference of the two curves is extended as a straight line. Levels have Kumagai and Oba's correction (Phys. Rev. B 89, 195205), and count from that method's own band edges. The ions beyond the cell are added, as a second vibration that a point charge displaces, to the relaxation energies, Huang–Rhys factors, light, barriers and cross-sections. Cross-sections follow Alkauskas, Yan and Van de Walle (Phys. Rev. B 90, 075202), on each method's anharmonic curves. All take HSE06's electron–phonon coupling with the bands within 26 meV of the edge, uncorrected for the cell's charge, and a point charge's Sommerfeld factor at HSE06's harmonic mean mass. That analysis is by our own code. There is no spin–orbit coupling, dispersion term, vibrational entropy or narrowing of the gap by vibrations.", "lab_check": {"result": "This kind missed most of the marks that were set before it was compared with measurements. Only its levels passed. The figures are HSE06's, mostly for Si, Ge and GaN, and no gate oxide or silicon nitride was checked.", "levels": "Passed in HSE06 and DD-r²SCAN, and missed in the other two. 55 of 57 were found, and missed by 0.13 eV on average (10% of the gap), and by up to 0.67. DD-r²SCAN's missed by 0.13, HISS's by 0.18 and r²SCAN's by 0.28. Differences within a host missed by 0.14 eV, which is 90% of their mean size, though those over 0.2 eV had the right sign in 93% of pairs. The only three in oxides (Ga₂O₃ and ZnO) were all about 0.4 eV too shallow (34 to 71% of their depth). HSE06's gaps of GaN and AlN are 8% too narrow, and the other hybrids' 5 to 16% too wide. Oxides' gaps may be further off.", "relaxation_energies": "Missed. 20 were too large by 0.17 eV on average (53% of the measured mean), as an offset and not a factor, and the other hybrids' were larger still. In GaN about 0.07 eV of that comes from how the measured ones are defined. Changes within a host were good to 28%, and those over 0.1 eV had the right sign in 96% of pairs. Ten phonon energies were 37% too low, largely as they leave out the ions beyond the cell.", "light": "Missed. All 16 energies were too low, by 0.45 eV on average (17%; DD-r²SCAN's missed by 12% and HISS's by 11%) and by up to 1.3 in ZnO, though changes over 0.2 eV within a host all had the right sign. Ten widths in GaN were within 11% on average, but their order was unreliable.", "cross_sections": "Missed badly. 30 of 44 got a value. The 16 that release under three times their relaxation energy were off by a median factor of 10, and by up to 10⁵. The other 14 were off by a median factor of about 6,000, and by up to 10¹⁰ or more, nearly all too low, as were all 7 at attractive centres.", "barriers": "Missed. The cross-sections' own had a value for only 11, which missed by 0.02 eV on average, or as much as their size. Of the 16 classical barriers on the curves, 8 were under 0.1 eV, and the rest were 0.12 to 2.3 eV. So a high barrier or a small cross-section here doesn't show that the real capture is slow."}, "known_error": "A random sample, of 69 levels of 25 defects, was repeated in HSE06 in a cell about twice as large, at one k-point. In gaps over 2 eV the levels moved by 0.3% of the gap on average, the relaxation energies by 1.5% of their mean and the barriers by 5% of theirs. In narrower gaps those were 1.3%, 7% and 27%, the last mostly in a few cases. Cross-sections typically moved under twofold, but at worst by over 10⁵ (in Ge). By the later, fuller set of those repeats, about one in nine distances between the minima, and one in seven Huang–Rhys factors, moved by 10% or more. Searching 26 crossings in all coordinates changed their barriers by about 20% of their mean, and lowered 5 by over 0.1 eV. In a small cell, VASP's HSE06 repeated 172 sums of the two relaxation energies to 0.3% of their mean in the wider gaps, and to 0.5% in the narrower. In one more it ended in another electronic state, and was 55% higher. A barrier that rests on an extended curve is rough. Searching 61 defects again, with three times the random moves, found a lower state at 7 of their 183 stable charges (4%).", "definitions": "Q is the mass-weighted distance along the straight line from the higher charge's minimum (x = 0) to the lower's (x = 1). A charge's relaxation energy is its energy at the other's structure above its own minimum. Its phonon energy is from the cell's curvature along Q about that minimum, and its Huang–Rhys factor counts the phonons in its relaxation. A barrier on the curves is the least classical energy at which the two states meet, with the carrier at its band's edge. Tunnelling or a crossing off the line can make a real activation energy far lower, and a repulsive centre's field adds to it. Marcus's is (released − λ)²/4λ, for the mean relaxation energy λ, where the two are within twofold. A capture is inverted if it releases more than the final charge's relaxation energy. Light's energies are vertical ones, between the level and that band's edge. They're given where they lie in the gap and both charges keep the carrier on the defect, and don't show that it glows. A width is at half height, for a Gaussian. It takes one vibration along the line for all those in the cell, and so is narrower than they would give wherever soft and stiff ones both take part. A cross-section is for direct capture by many phonons alone, into one final structure, and is the coefficient over √(3kT/m), with the density-of-states mass. It leaves out capture through excited or hydrogen-like states, other vibrations, Auger capture and light, so a real one can be far larger. The carrier is taken to be in its band, though many oxides trap holes by themselves. A host's atom between the sites, with an empty site beside it, has sometimes just swung aside by about 1 Å, with its bonds whole. A small v is a vacancy.", "notes_with_values_in_HSE06_unless_they_name_another_method": ["Some of these results are doubtful; see the notes after them."], "band_gap_eV": {"HSE06": 7.82, "DD-r²SCAN": 10.58, "HISS": 8.97, "r²SCAN": 6.61}, "level_above_valence_band_eV": {"HSE06": 2.21, "DD-r²SCAN": 4.05, "HISS": 2.88, "r²SCAN": 1.63}, "distance_between_the_minima_u½Å": {"HSE06": 2.75, "DD-r²SCAN": 2.69, "HISS": 2.73, "r²SCAN": 1.92}, "longest_move_of_an_atom_Å": {"HSE06": 0.22, "DD-r²SCAN": 0.22, "HISS": 0.23, "r²SCAN": 0.14}, "part_of_each_relaxation_energy_from_ions_beyond_the_cell_eV": 0.33, "states": [{"charge": 0, "net_spin_μB": 1, "structure_in_HSE06": "One Mg lies 0.32 Å from a 4-fold site of Si, with 4 O at 1.82 to 2.00 Å. One P lies on a 4-fold site of Si, with 4 O at 1.47 to 1.55 Å. Those two atoms are 3.14 Å apart.", "relaxation_energy_eV": {"HSE06": 0.89, "DD-r²SCAN": 1.54, "HISS": 1.33, "r²SCAN": 0.72}, "phonon_energy_meV": {"HSE06": 28, "DD-r²SCAN": 36, "HISS": 35, "r²SCAN": 30}, "Huang_Rhys_factor": {"HSE06": 23.0, "DD-r²SCAN": 36.0, "HISS": 32.0, "r²SCAN": 16.0}}, {"charge": -1, "net_spin_μB": 0, "structure_in_HSE06": "One P lies on a 4-fold site of Si, with 4 O at 1.46 to 1.56 Å. Those two atoms are 3.18 Å apart.", "relaxation_energy_eV": {"HSE06": 1.38, "DD-r²SCAN": 1.72, "HISS": 1.69, "r²SCAN": 0.8}, "phonon_energy_meV": {"HSE06": 36, "DD-r²SCAN": 43, "HISS": 42, "r²SCAN": 33}, "Huang_Rhys_factor": {"HSE06": 32.0, "DD-r²SCAN": 35.0, "HISS": 35.0, "r²SCAN": 17.0}}], "electron_capture": {"reaction": "Mg_Si–P_Si(0) + e⁻ → Mg_Si–P_Si(-1)", "centre": "neutral", "energy_released_eV": {"HSE06": 5.61, "DD-r²SCAN": 6.53, "HISS": 6.1, "r²SCAN": 4.98}, "barrier_on_the_curves_eV": {"HSE06": "over 2.5", "DD-r²SCAN": "over 2.5", "HISS": "over 2.5", "r²SCAN": "over 2.5"}, "Marcus's_barrier_eV": {"HSE06": "over 2.5", "DD-r²SCAN": "over 2.5", "HISS": "over 2.5", "r²SCAN": "over 2.5"}, "emitted_light_eV": {"HSE06": 4.24, "DD-r²SCAN": 4.82, "HISS": 4.41, "r²SCAN": 4.18}, "its_width_at_0_K_eV": {"HSE06": 0.67, "DD-r²SCAN": 0.72, "HISS": 0.72, "r²SCAN": 0.56}, "absorbed_light_that_frees_the_carrier_eV": {"HSE06": 6.5, "DD-r²SCAN": 8.07, "HISS": 7.43, "r²SCAN": 5.7}, "doubts_on_the_cross_section": "In HSE06 the capture releases over three times its relaxation energy, where one vibration gives far too little, and other routes usually take over.", "direct_multiphonon_cross_section_at_300_K_cm²": {"HSE06": "under 1e-24", "DD-r²SCAN": "under 1e-24", "HISS": "under 1e-24", "r²SCAN": "under 1e-24"}, "in_HSE06": {"coupling_eV_per_u½Å": 0.02, "coupling_taken_at": "Mg_Si–P_Si(-1)", "Sommerfeld_factor_at_300_K": 1.0}}, "hole_capture": {"reaction": "Mg_Si–P_Si(-1) + h⁺ → Mg_Si–P_Si(0)", "centre": "attractive", "energy_released_eV": {"HSE06": 2.21, "DD-r²SCAN": 4.05, "HISS": 2.88, "r²SCAN": 1.63}, "barrier_rests_on_an_extended_curve_in": "DD-r²SCAN, HISS and r²SCAN", "barrier_on_the_curves_eV": {"HISS": "0.4 to 1.0, by where the extension begins"}, "Marcus's_barrier_eV": {"HSE06": 0.26, "DD-r²SCAN": 0.9, "HISS": 0.31, "r²SCAN": 0.25}, "emitted_light_eV": {"HSE06": 1.32, "DD-r²SCAN": 2.51, "HISS": 1.54, "r²SCAN": 0.91}, "its_width_at_0_K_eV": {"HSE06": 0.52, "DD-r²SCAN": 0.66, "r²SCAN": 0.53}, "absorbed_light_that_frees_the_carrier_eV": {"HSE06": 3.59, "DD-r²SCAN": 5.76, "HISS": 4.57, "r²SCAN": 2.43}, "doubts_on_the_cross_section": "An attractive centre often captures much faster through its hydrogen-like states.", "direct_multiphonon_cross_section_at_300_K_cm²": {"HSE06": 3.8e-18, "DD-r²SCAN": 4.8e-23, "r²SCAN": 3.8e-16}, "its_range_among_the_hybrids_in_decades": 4.9, "in_HSE06": {"coupling_eV_per_u½Å": 0.0066, "coupling_taken_at": "Mg_Si–P_Si(0)", "Sommerfeld_factor_at_300_K": 63.0, "coefficient_at_300_K_cm³_per_s": 2.1e-11, "cross_section_cm²": {"150 K": 5.6e-18, "450 K": 4.1e-18}, "its_activation_energy_near_300_K_eV": 0.0}}, "agreement_between_methods": {"the_level_lies": {"in the gap's lower half": "HSE06, DD-r²SCAN, HISS and r²SCAN"}, "the_lower_barrier_on_the_curves_is": {"the hole's": "HSE06, DD-r²SCAN and r²SCAN"}, "the_electron's_capture_is": {"inverted": "HSE06, DD-r²SCAN, HISS and r²SCAN"}, "the_hole's_capture_is": {"inverted": "HSE06, DD-r²SCAN, HISS and r²SCAN"}, "range_of_λ_among_the_hybrids_as_percent_of_its_mean": 35}, "atoms_in_HSE06": {"orbital_that_takes_the_carrier": "By Löwdin's projections at x = 0.5 and one k-point, which can make like atoms differ, it has 56% on O7 (mostly p), 20% on O6 (mostly p) and 9% on O5 (mostly p), and 1% on the half of the atoms that is furthest from the defect.", "columns": "atom | place at x = 0, in Å from the defect's middle | move to x = 1, in Å | moments at x = 0 and 1, in μB | Bader charges likewise", "nearest_atoms": ["Mg1 | -1.28 0.26 -0.87 | -0.07 -0.17 -0.10 | 0.01 0.00 | 1.76 1.75", "P1 | 1.28 -0.26 0.87 | -0.06 0.01 -0.01 | 0.00 0.00 | 3.93 3.93", "O1 | 0.50 0.34 -0.23 | -0.06 0.01 0.00 | 0.00 0.00 | -1.59 -1.58", "O2 | 0.71 -1.58 1.43 | -0.03 0.01 0.02 | 0.00 0.00 | -1.64 -1.64", "O3 | 1.38 0.68 2.09 | -0.03 0.01 -0.01 | 0.00 0.00 | -1.64 -1.64", "O4 | 2.71 -0.58 0.36 | -0.05 0.01 -0.01 | 0.00 0.00 | -1.63 -1.64", "O5 | -1.85 1.76 -1.74 | -0.10 -0.01 0.16 | 0.03 0.00 | -1.64 -1.66", "O6 | -2.31 -0.67 0.38 | 0.02 0.07 0.14 | 0.12 0.00 | -1.56 -1.66", "O7 | -1.34 -1.21 -2.22 | 0.04 0.06 -0.15 | 0.73 0.00 | -1.01 -1.66", "Si1 | -0.34 -2.40 -2.78 | -0.03 0.10 -0.03 | 0.03 0.00 | 3.33 3.33", "O8 | 0.58 -2.93 -1.58 | 0.02 0.04 -0.04 | 0.01 0.00 | -1.67 -1.68", "O9 | 0.53 -1.66 -3.91 | 0.13 -0.14 -0.09 | 0.05 0.00 | -1.64 -1.68"]}, "curves_in_HSE06": {"columns": "x | Q in u½Å | the cell's energy in eV above its own minimum, of Mg_Si–P_Si(0) | of Mg_Si–P_Si(-1). Brackets mark a point that the curve leaves out, as one charge's electrons are changing their state there or before it, and a dash one that wasn't obtained.", "points": ["-1.78 | -4.90 | 2.609 | 7.147", "-1.33 | -3.65 | 1.409 | 5.111", "-0.89 | -2.44 | 0.612 | 3.455", "-0.46 | -1.27 | 0.160 | 2.140", "0.00 | 0.00 | 0.000 | 1.043", "0.25 | 0.69 | 0.042 | 0.601", "0.50 | 1.38 | 0.159 | 0.273", "0.75 | 2.06 | 0.333 | 0.070", "1.00 | 2.75 | 0.557 | 0.000", "1.36 | 3.73 | 0.965 | 0.149", "1.71 | 4.70 | (1.539) | 0.610", "2.06 | 5.68 | – | 1.407", "2.43 | 6.70 | – | 2.603"]}, "host_crystal": {"primitive_cell_Å": ["4.9192 0.0000 0.0000", "-2.4596 4.2602 0.0000", "0.0000 0.0000 5.4160"], "supercell_matrix": [[-2, 1, 0], [-2, -3, 0], [2, 1, 2]], "nearest_image_Å": 13, "means_over_directions_in_r²SCAN": {"optical_permittivity": 2.4, "static_permittivity": 4.5, "mean_longitudinal_optical_phonon_meV": 124}, "masses_of_one_band_and_valley_in_HSE06": {"electron": {"density_of_states": 0.49, "harmonic_mean": 0.49}, "hole": {"density_of_states": 4.2, "harmonic_mean": 3.0}}}, "notes_on_the_results": {"notes_with_values_in_HSE06_unless_they_name_another_method": ["In HISS the range of the hole's barrier includes an extension from a point at which two orbitals seem to mix, which tends to be too high.", "In HISS the carrier changes its orbital on the defect between the minima. The curves keep to one orbital, so barriers beyond that change are less sure.", "A level that involves a strongly relaxed state can depend on the cell. "]}, "run_times": ["HSE06 relaxation and search for lower electronic states in our DFT code, 3 runs (144 atoms): 18 to 29 s each on one H100.", "HSE06 in our DFT code: both charges' relaxations, the points of both curves, and the searches for lower electronic states (144 atoms): 129 s on one H100.", "HSE06 relaxation of the perfect supercell, and band edges in the primitive cell, in our DFT code (144 atoms): 15 s on one H200.", "HSE06 electron–phonon couplings with the band edges in our DFT code (144 atoms): 147 s on one H100.", "DD-r²SCAN in our DFT code: both charges' relaxations, the points of both curves, and the searches for lower electronic states (144 atoms): 213 s on one H100.", "DD-r²SCAN relaxation of the perfect supercell, and band edges in the primitive cell, in our DFT code (144 atoms): 14 s on one H200.", "HISS in our DFT code: both charges' relaxations, the points of both curves, and the searches for lower electronic states (144 atoms): 184 s on one H100.", "HISS relaxation of the perfect supercell, and band edges in the primitive cell, in our DFT code (144 atoms): 24 s on one H200.", "r²SCAN in our DFT code: both charges' relaxations, the points of both curves, and the searches for lower electronic states (144 atoms): 674 s on 32 vCPUs (AMD EPYC 9755).", "r²SCAN relaxation of the perfect supercell, and band edges in the primitive cell, in our DFT code (144 atoms): 10 s on 32 vCPUs (AMD EPYC)."]}